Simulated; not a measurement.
{"formula": "Ni3Mo2O8(SeO3)", "space_group": "P-1", "property": "orbital make-up of the electronic states", "method": {"name": "r²SCAN+U (U = 2.4 eV on Ni and 2.7 eV on Mo), with Löwdin's projections of the states", "program": "our DFT code", "known_error": "In our tests on eleven compounds of Cr to Ni, VASP's U, which acts on other orbitals than our DFT code's, gave the d states 1 to 9 points more of the valence edge, in one made the lowest empty state another band's, and moved the d states' centre up by up to 0.4 eV and the anion's p down by up to 0.6 in the five where those were compared, while another choice of orbitals often changes a share by 10 to 60% of itself."}, "notes": ["Our DFT code projects the states on free atoms' orbitals, made orthogonal by Löwdin's method, and our own script averages over energy, so counts and shares are approximate.", "A shell's centre is the mean energy of the middle 80% of its filled states, over all its element's atoms, and its marks are the means around their 10% and 90% points. Its count includes its share of the bonds, so a formally empty shell has one too.", "What a shell has below the lowest energy that is counted, as in the 2s bands of N, O and F, is left out, so its count can be short.", "Energies are from the valence-band top, and states are counted down to −12 eV. A shell may have gaps between its marks, so its centre is a mean and needn't be a level. Weight in a distant band can pull a mark far out, and the centre too.", "The U lowers the filled states of the shell that it acts on and raises the empty ones, so these figures depend on its size.", "The shares of the highest filled and the lowest empty state are means over any states that are degenerate with them. Those within 0.3 eV can differ, since a flatter band nearby can outweigh that state.", "The rest of the states lies in shells that aren't named, such as most elements' outer s, or in no orbital, as between the atoms. Most metals' empty p shells aren't projected on, so their neighbours' counts and shares take in part of that weight.", "These states are calculated without spin–orbit coupling, which would split Se 4p.", "The remaining notes are on the crystal's structure and ground state.", "In our tests on oxides of divalent Mn or Ni, the gap in r²SCAN with a U was mostly too narrow, by up to 1.8 eV.", "r²SCAN+U can choose the wrong magnetic order, or give one to a crystal that really has none."], "caution": "The crystal's structure or ground state is in some doubt; see the notes after the results.", "values": {"filled_shells": {"Ni 3d": {"electrons_per_atom": 8.2, "centre_eV": -2.78, "lower_mark_eV": -5.5, "upper_mark_eV": -1.1}, "Mo 4d": {"electrons_per_atom": 3.3, "centre_eV": -4.89, "lower_mark_eV": -6.4, "upper_mark_eV": -2.5}, "Se 4p": {"electrons_per_atom": 2.1, "centre_eV": -4.89, "lower_mark_eV": -6.7, "upper_mark_eV": -1.2}, "O 2p": {"electrons_per_atom": 4.9, "centre_eV": -3.31, "lower_mark_eV": -6.1, "upper_mark_eV": -0.9}}, "shares_within_0.3_eV_of_the_valence_band_top_percent": {"O 2p": 69, "Ni 3d": 16, "Se 4p": 6, "Mo 4d": 1, "the rest": 8}, "shares_within_0.3_eV_of_the_conduction_band_bottom_percent": {"Mo 4d": 53, "O 2p": 29, "Ni 3d": 11, "Se 4p": 1, "the rest": 6}, "shares_of_the_highest_filled_state_percent": {"O 2p": 71, "Ni 3d": 16, "Se 4p": 5, "Mo 4d": 1, "the rest": 8}, "shares_of_the_lowest_empty_state_percent": {"Mo 4d": 49, "O 2p": 26, "Ni 3d": 19, "the rest": 6}, "other_spins_edge_below_the_valence_band_top_eV": 0.29, "other_spins_edge_above_the_conduction_band_bottom_eV": 0.1, "top_and_bottom_have_opposite_spins": true}, "structure": {"cell": {"a": 6.47, "b": 6.474, "c": 9.998, "alpha": 74.05, "beta": 86.36, "gamma": 84.83}, "sites": [["Ni", "2i", 0.037, 0.3052, 0.1268], ["Ni", "2i", 0.2281, 0.6858, 0.6135], ["Ni", "2i", 0.3317, 0.322, 0.8699], ["Mo", "2i", 0.1126, 0.711, 0.2331], ["Mo", "2i", 0.2146, 0.2842, 0.4993], ["Se", "2i", 0.4679, 0.8559, 0.8196], ["O", "2i", 0.0108, 0.3621, 0.9124], ["O", "2i", 0.066, 0.9871, 0.1908], ["O", "2i", 0.086, 0.3432, 0.3248], ["O", "2i", 0.1248, 0.6506, 0.4343], ["O", "2i", 0.203, 0.0079, 0.557], ["O", "2i", 0.2177, 0.3515, 0.6736], ["O", "2i", 0.2837, 0.6668, 0.816], ["O", "2i", 0.3317, 0.9944, 0.9163], ["O", "2i", 0.3543, 0.3084, 0.0713], ["O", "2i", 0.3736, 0.6702, 0.1951], ["O", "2i", 0.4706, 0.3191, 0.4436]], "relaxed_in": "r²SCAN+U (U = 2.4 eV on Ni and 2.7 eV on Mo)", "starting_structure": "a measured one from the Crystallography Open Database"}, "ground_state": {"method": "r²SCAN+U", "program": "our DFT code", "energy_above_hull_meV_per_atom": 0, "magnetic_order": "ferromagnetic", "kind_of_order_is_decided_in_this_method": false}, "notes_on_the_results": {"notes": ["The remaining notes are on the crystal's structure and ground state.", "The magnetic order is undecided, since the lowest states are too close to rank with confidence.", "The gap depends on the order: in r²SCAN+U and on the same k-points, another state, with opposed spins and no net moment, has a gap that is 0.14 eV wider."]}, "run_times": {"this_property": ["Our DFT code, r²SCAN+U single point with density of states (34 atoms, 48 k-points, 486-point k-mesh for the density of states, spin-polarised): 4.1 min on 16 vCPUs (AMD EPYC)."]}}